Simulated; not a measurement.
{"formula": "Mg3MoO6", "space_group": "R3", "property": "vacancy", "of": {"defect": "O vacancy", "site": ["O", "9b", 0.0453, 0.6736, 0.2799], "charge": 0}, "method": {"name": "r²SCAN supercell, relaxed in a fixed cell", "program": "dft", "known_error": "In 25 pure metals the vacancy's energy was 0.3 eV from the measured one on average and up to 1.1 eV off, and O's in twelve oxides 0.8 eV and up to 1.9; no alloy or metallic compound was checked, and of magnetic compounds only two oxides, whose O vacancies were 0.3 and 0.9 eV too high."}, "notes": ["It is in a supercell of 80 atoms that repeats every 10.3 Å.", "In the compound the chemical potential of O is at most its element's, and wherever it is lower, the vacancy costs less by as much.", "Only the neutral defect was calculated, though in a crystal with a gap a charged one may cost less.", "An element's sites are numbered in the order in which the structure lists them.", "The remaining notes are on the crystal's structure and ground state.", "The gap in r²SCAN is typically 20 to 30% too narrow, by our tests."], "structure": {"cell": {"a": 5.125, "c": 13.8}, "sites": [["Mg", "3a", 0, 0, 0], ["Mg", "3a", 0, 0, 0.2163], ["Mg", "3a", 0, 0, 0.505], ["Mo", "3a", 0, 0, 0.7085], ["O", "9b", 0.034, 0.3337, 0.7737], ["O", "9b", 0.0453, 0.6736, 0.2799]], "relaxed_in": "r²SCAN", "starting_structure": "a calculated one from the Alexandria database"}, "values": {"formation_energy_with_its_atom_put_in_its_element_eV": 5.18, "the_same_with_no_atom_moved_eV": 5.88, "element_as": "O₂ molecules", "change_of_net_moment_muB": 2.0}, "ground_state": {"method": "r²SCAN", "program": "dft", "energy_above_hull_meV_per_atom": 44, "magnetic_order": "none"}, "notes_on_the_results": {"notes": ["Of the sites that DFT relaxed, the cheapest is O2.", "Relaxing moves the nearest atoms: 1 Mo by 0.18 Å outwards; 3 Mg by 0.22 Å outwards on average.", "The crystal's gap in r²SCAN is 2.82 eV, and the vacancy leaves 1.0 electrons in it, about 2.3 eV above the valence band, and 1.0 electrons in levels about 0.1 eV under the conduction band. In so small a cell, the vacancy's energy can lie 0.5 eV from a lone one's.", "A learned potential (PET-OMat) gave DFT its first guesses, and found no other low minimum by pushing the atoms around this vacancy. Also relaxed: O1, 0.27 eV higher (its largest move is Mo's 0.22 Å and its highest filled level lies about 2.6 eV above the valence band)."]}, "run_times": {"this_property": ["The learned potential PET-OMat, relaxations of a supercell with a vacancy (79 atoms, 2 defect positions): 1.8 min on 16 vCPUs (AMD EPYC).", "r²SCAN relaxation in a fixed cell, 5 runs (2×2×2 k-mesh): from 25 s (80 atoms, 5 steps) to 1.8 min (79 atoms, spin-polarised, 8 steps) on 16 vCPUs (AMD EPYC), summing to 5.5 min.", "r²SCAN single point, 11 runs (79 atoms, spin-polarised): from 30 s (2×2×2 k-mesh) to 1.7 min (25 k-points) on 16 vCPUs (AMD EPYC), summing to 8.4 min.", "r²SCAN single point (10 atoms, 200 k-points): 9 s on 4 vCPUs (AMD EPYC).", "r²SCAN single point (10 atoms, 4×4×4 k-mesh): 5 s on 4 vCPUs (Intel Xeon Platinum 8488C).", "Together these used 4.2 vCPU-hours.", "Its runs, timed or not, include those on the perfect crystal, but not any shared ones behind its element's energy."]}}